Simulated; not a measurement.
{"formula": "CuCl2", "space_group": "C2/m", "property": "relaxed structure and ground state", "method": {"name": "LAK", "program": "VASP 6.6.1", "in_general": "The crystal is relaxed with density functional theory in VASP, a plane-wave PAW code, using LAK, a meta-GGA functional, with spin. DFT starts from a learned potential's guess (PET-MAD or PET-OMat) where that lies near the starting structure, and from the starting structure too where the guess goes far. A few collinear magnetic orders are tried wherever a moment survives, and the relaxation keeps the starting symmetry unless such an order lowers it. All this is at 0 K, for perfectly ordered crystals, without zero-point energy, spin–orbit coupling, a Hubbard U or long-range dispersion forces. VASP gives the energies, forces and stresses, and our own optimiser moves the atoms and the cell, with the stress corrected for the finite cutoff."}, "caution": "Some of these results are doubtful; see the notes after them.", "values": {"volume_Å3_per_atom": 22.65, "density_g_per_cm3": 3.29, "formation_energy_eV_per_atom": -0.933, "band_gap_eV": 1.44, "least_direct_gap_eV": 1.51, "magnetic_order": "antiferromagnetic", "net_spin_moment_μB_per_formula_unit": 0.0, "largest_atomic_spin_moment_μB": 0.62}, "structure": {"cell": {"a": 7.119, "b": 3.334, "c": 6.687, "beta": 121.12}, "sites": [["Cu", "2a", 0, 0, 0], ["Cl", "4i", 0.2716, 0, 0.7614]], "relaxed_in": "LAK", "starting_structure": "a measured one from the Crystallography Open Database", "before_relaxation": {"space_group": "C2/m", "cell": {"a": 6.904, "b": 3.299, "c": 6.635, "beta": 119.5}, "sites": [["Cu", "2a", 0, 0, 0], ["Cl", "4i", 0.2754, 0, 0.7706]]}}, "measured": ["Measured at an unlisted temperature: a = 6.904 Å, b = 3.299 Å, c = 6.635 Å and β = 119.50° (Burns and Hawthorne, American Mineralogist 78, 187, 1993; COD 9001506). The relaxed volume is 3.3% larger. In the measured cell, the relaxed fractional coordinates put every atom within 0.06 Å of its measured place."], "notes_on_the_results": {"notes": ["Relaxed CuCl₂: space group C2/m, 3 atoms in the primitive cell, 22.65 Å³ per atom, 3.29 g/cm³", "Neighbours: Cu has 6 Cl (4 at 2.30 and 2 at 3.08 Å) [CuCl₄ square]. Cl has 3 Cu (2 at 2.30 and 1 at 3.08 Å, the nearest two 93° apart). The shortest Cu–Cu distance is 3.33 Å.", "The strongest bonds, judged by their lengths, form chains, and the shortest contact between those is Cu–Cl at 3.08 Å.", "Formation energy: −0.933 eV per atom, from fcc Cu (space group Fm-3m) and Cl₂ molecules.", "Magnetism: antiferromagnetic, with no net moment. Spins are opposed in half of the Cu–Cu pairs at 3.33 Å and in 3/4 at 3.93 Å. The moments within atomic spheres, whose radii are about 0.4 of each atom's shortest bond and so grow with it, are Cu ±0.62; Cl ±0.16 and 0.00 μB.", "This is the lowest state found from ten collinear starts. On the structure relaxed from parallel spins, rougher runs with fewer k-points give the states these energies in meV per Cu, by the share of Cu–Cu pairs that are opposed: this order (half at 3.34 Å, 3/4 at 3.93 Å and 1/4 at 5.96 Å), −5.4; half at 3.34 Å, 1/4 at 3.93 Å and 1/4 at 5.96 Å, −5.3; none at 3.34 Å, all at 3.93 Å and none at 5.96 Å, −5.1; half at 3.34 Å, 3/4 at 3.93 Å and 3/4 at 5.96 Å, −3.7; parallel, 0; all at 3.34 Å, half at 3.93 Å and half at 5.96 Å, +12.5. With each relaxed and with the full k-points, this state lies 6.3 meV per Cu below parallel spins. The list leaves out further states, from −2.6 up.", "By our own fit to the orders' energies, the couplings compete. So a non-collinear order, which this search leaves out, is likely to be lower.", "This order strains the crystal by up to 0.4% and shifts atoms by up to 0.01 Å, which is averaged out in the structure above.", "Band gap (LAK): 1.44 eV, indirect. The least direct gap is 1.51 eV. That is in the zone of the magnetic cell, which is 4 times as large as the crystal's primitive cell and folds its bands."]}, "run_times": {"this_calculation": ["VASP, LAK single point, 15 runs (light settings): from 22 s (3 atoms, 72 k-points) to 6.7 min (12 atoms, 32 k-points, spin-polarised) on 4 vCPUs (AMD EPYC), summing to 26 min.", "The learned potential PET-OMat, finite-difference Hessian to precondition DFT's relaxation, 5 runs: from 5 s to 7 s (both of those: 3 atoms) on 4 vCPUs (AMD EPYC), summing to 30 s.", "VASP, LAK relaxation (3 atoms, 81 k-points, spin-polarised, 5 steps): 4.7 min on 4 vCPUs (AMD EPYC).", "VASP, LAK relaxation, 3 runs (spin-polarised): from 98 s (3 atoms, 324 k-points, 3 steps) to 7.4 min (6 atoms, 288 k-points, 5 steps) on 16 vCPUs, summing to 13 min.", "VASP, LAK relaxation (12 atoms, 144 k-points, spin-polarised, 6 steps): 23 min on 32 vCPUs (AMD EPYC).", "VASP, LAK single point with band energies (12 atoms, 144 k-points, bands at 242 k-points, spin-polarised): 21 min on 32 vCPUs (AMD EPYC).", "Together these used 29 vCPU-hours."]}}